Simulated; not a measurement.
{"formula": "K3LiU2S6", "space_group": "C2/m", "property": "band gap", "method": {"name": "HSE06, without phonons or spin–orbit coupling", "program": "dft", "known_error": "We have no test on such magnets, and in our tests on four magnetic dioxides of actinides HSE06 missed the measured gap by 0.3 eV on average."}, "notes": ["HSE06 with spin–orbit coupling isn't set up here for magnets.", "Spin–orbit coupling, which is left out, splits a partly filled f shell, and may change this gap markedly.", "Coordinates of k are in the reciprocal axes of the conventional cell.", "The remaining notes are on the crystal's structure and ground state.", "A partly filled 5f shell has several states in r²SCAN, and a calculation can end in one that is up to 0.1 eV per atom above the lowest, with another gap and another ranking of the magnetic orders.", "The ground state's moments on uranium are the spins alone, without the orbital moments that spin–orbit coupling brings. The real moments on uranium, and their order, may be quite different, or they may vanish.", "r²SCAN puts the filled 5f levels of uranium too high and the empty ones too low, which can close a gap, and then makes its magnetic order unreliable.", "The ground state's two gaps alone don't show whether spin–orbit coupling has inverted the bands.", "r²SCAN+rVV10 can give a metal moments that are too large, or that the real one lacks, and can choose the wrong order."], "caution": "Some of these results are doubtful; see the notes after them.", "values": {"band_gap_eV": 2.39, "gap_type": "direct", "valence_top_at": "zone-boundary point k = (0, 1, 0)", "conduction_bottom_at": "zone-boundary point k = (0, 1, 0)", "least_direct_gap_eV": 2.39, "band_gap_with_spin_orbit_eV": null}, "structure": {"cell": {"a": 6.991, "b": 12.11, "c": 7.584, "beta": 107.71}, "sites": [["K", "2a", 0, 0, 0], ["K", "4g", 0, 0.341, 0], ["Li", "2d", 0, 0.5, 0.5], ["U", "4h", 0, 0.1672, 0.5], ["S", "4i", 0.2205, 0, 0.7002], ["S", "8j", 0.2423, 0.3255, 0.7045]], "relaxed_in": "r²SCAN+rVV10", "starting_structure": "a calculated one from the Alexandria database"}, "ground_state": {"method": "r²SCAN+rVV10", "program": "dft", "energy_above_hull_meV_per_atom": 1, "band_gap_eV": 0.0, "band_gap_with_spin_orbit_eV": 0.12, "magnetic_order": "ferromagnetic", "kind_of_order_is_decided_in_this_method": false}, "notes_on_the_results": {"notes": ["Both edges belong to the majority spin.", "HSE06's state is the lower of two that were found with the d or f orbitals filled differently, by 51 meV per atom.", "The structure was relaxed as a metal's, since r²SCAN+rVV10 leaves it no gap.", "The remaining notes are on the crystal's structure and ground state.", "The magnetic order is undecided, since the lowest states are too close to rank with confidence.", "The ground state's bands, in r²SCAN+rVV10, touch or overlap only slightly, and that functional can close a real gap."]}, "run_times": {"this_property": ["HSE06 single point with band energies (12 atoms, 4×4×4 k-mesh, bands at 2 k-points, spin-polarised): 6.0 min on 16 vCPUs (AMD EPYC).", "HSE06 single point with band energies (12 atoms, 4×4×4 k-mesh, bands at 2 k-points, spin-polarised): 19 min on 32 vCPUs (Intel Xeon).", "PBEsol+U single point, 2 runs (12 atoms, 12 k-points, spin-polarised): 9 to 71 s each on 4 vCPUs (AMD EPYC).", "PBEsol+U search for the lowest filling of the orbitals (12 atoms, 12 k-points, spin-polarised, light settings): 85 s on 4 vCPUs (AMD EPYC).", "Together these used 12 vCPU-hours."]}}